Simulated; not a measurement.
{"formula": "Hg2CdZnS4", "space_group": "I-42m", "property": "Seebeck coefficient against doping and temperature", "of": {"carriers": "holes"}, "method": {"name": "Boltzmann equation at a constant relaxation time, on r²SCAN's bands with spin–orbit coupling", "program": "The DFT code and BoltzTraP2 26.3.1", "known_error": "In our tests on 18 doped crystals with gaps under 1 eV in r²SCAN, it missed 76 measured coefficients by 24 μV/K in the median, and nine in ten by under 100."}, "notes": ["BoltzTraP2 interpolated the bands from 169 k-points that symmetry leaves distinct, and misses further points near the edges by about 1 meV.", "Each mass is that of one parabolic band with as many holes and the same conductivity or Seebeck coefficient. Those are of the holes alone, and count the undoped crystal's own among them.", "The values without an axis are for grains of all orientations side by side.", "While one sign of carrier conducts, the coefficient depends on how the relaxation time changes with energy, and not on its length. The second set of values has scattering in proportion to the density of states, which in doped crystals missed measurements by more, nearly always falling short, and sometimes had the wrong sign.", "Doping only moves the Fermi level in the static crystal's bands, which is crude at 10²¹ per cm³. Phonon drag and polarons are left out, and whether the crystal can be so doped or so heated isn't calculated."], "caution": "Some of these results are doubtful; see the notes after them.", "values": {"net_doping_per_cm3": [1e+18, 1e+19, 1e+20, 1e+21], "seebeck_coefficient_microvolt_per_K": {"300 K": [547, 352, 176, 65], "600 K": [662, 467, 276, 117], "900 K": [284, 521, 333, 156]}, "seebeck_coefficient_with_scattering_by_density_of_states_microvolt_per_K": {"300 K": [458, 266, 107, 40], "600 K": [476, 381, 198, 74], "900 K": [-463, 129, 255, 102]}, "seebeck_coefficient_by_axis_microvolt_per_K": {"a": {"300 K": [544, 349, 172, 66], "600 K": [659, 464, 273, 119], "900 K": [272, 520, 333, 157]}, "c": {"300 K": [554, 359, 185, 63], "600 K": [668, 472, 280, 115], "900 K": [306, 522, 334, 152]}}, "conductivity_over_relaxation_time_1e18_per_ohm_m_s": {"300 K": [0.034, 0.34, 3.4, 31], "600 K": [0.032, 0.32, 3.2, 31], "900 K": [0.051, 0.31, 3.1, 30]}, "conductivity_over_relaxation_time_by_axis_1e18_per_ohm_m_s": {"a": {"300 K": [0.035, 0.35, 3.4, 30], "600 K": [0.032, 0.32, 3.2, 30], "900 K": [0.051, 0.31, 3.0, 29]}, "c": {"300 K": [0.033, 0.33, 3.2, 33], "600 K": [0.033, 0.33, 3.3, 32], "900 K": [0.051, 0.32, 3.2, 30]}}, "undoped_seebeck_coefficient_microvolt_per_K": {"600 K": -454, "900 K": -286}, "undoped_seebeck_coefficient_with_scattering_by_density_of_states_microvolt_per_K": {"600 K": -599, "900 K": -385}, "undoped_seebeck_coefficient_by_axis_microvolt_per_K": {"a": {"600 K": -460, "900 K": -291}, "c": {"600 K": -441, "900 K": -275}}, "undoped_conductivity_over_relaxation_time_1e18_per_ohm_m_s": {"600 K": 0.0034, "900 K": 0.07}, "undoped_conductivity_over_relaxation_time_by_axis_1e18_per_ohm_m_s": {"a": {"600 K": 0.0034, "900 K": 0.072}, "c": {"600 K": 0.0032, "900 K": 0.067}}, "undoped_carriers_of_each_sign_per_cm3": {"600 K": 1.3e+16, "900 K": 3e+17}, "fermi_level_below_the_valence_band_top_eV": {"300 K": [-0.09, -0.03, 0.05, 0.2], "600 K": [-0.25, -0.13, 0.0, 0.19], "900 K": [-0.43, -0.26, -0.07, 0.16]}, "conductivity_mass_in_electron_masses": {"300 K": [0.82, 0.82, 0.84, 0.91], "600 K": [0.87, 0.87, 0.88, 0.92], "900 K": [0.91, 0.91, 0.92, 0.95]}, "seebeck_mass_in_electron_masses": {"300 K": [1.5, 1.5, 1.7, 2.2], "600 K": [1.9, 1.9, 1.9, 2.2], "900 K": [2.0, 2.0, 2.1, 2.1]}, "highest_power_factor_over_relaxation_time_1e10_W_per_m_K2_s": {"300 K": 14, "600 K": 42, "900 K": 72}, "doping_at_that_power_factor_per_cm3": {"300 K": 7e+20, "600 K": 1e+21, "900 K": 1e+21}, "seebeck_coefficient_at_that_power_factor_microvolt_per_K": {"300 K": 80, "600 K": 120, "900 K": 156}, "with_a_coefficient_of_at_least_100_microvolt_per_K": {"highest_power_factor_over_relaxation_time_1e10_W_per_m_K2_s": {"300 K": 13}, "doping_at_that_power_factor_per_cm3": {"300 K": 4e+20}, "seebeck_coefficient_at_that_power_factor_microvolt_per_K": {"300 K": 100}}, "gap_of_these_bands_eV": 0.75}, "structure": {"cell": {"a": 5.783, "c": 11.514}, "sites": [["Hg", "4d", 0, 0.5, 0.25], ["Cd", "2a", 0, 0, 0], ["Zn", "2b", 0, 0, 0.5], ["S", "8i", 0.2349, 0.2349, 0.3835]], "relaxed_in": "r²SCAN", "starting_structure": "a calculated one from the Alexandria database"}, "ground_state": {"method": "r²SCAN", "program": "dft", "energy_above_hull_meV_per_atom": 24, "magnetic_order": "none"}, "notes_on_the_results": {"notes": ["The undoped crystal's own electrons and holes change the coefficient by 10 μV/K or more up to 10¹⁸ per cm³ at 900 K, and the second set's often at heavier doping and lower temperature too. Those values hang on the gap, and on giving electrons and holes the same relaxation time. r²SCAN usually makes a gap too narrow. HSE06 gives these bands a gap of 1.38 eV.", "The bands have a gap of 0.75 eV, against a gap of 0.76 eV without spin–orbit coupling.", "Within 0.3 eV of their top, the valence bands have maxima at Γ (one valley), at Γ (one valley, 0.02 eV lower) and at Γ (one valley, 0.14 eV lower).", "The undoped values hang on the gap, and the coefficient above all on the assumption that electrons and holes have the same relaxation time. At 600 K they hold only for a perfect crystal, since a real one's defects can outnumber so few carriers. At 300 K the gap is too wide for the sums to give them.", "The highest power factor is sought among the dopings of 10¹⁷ to 10²¹ per cm³ that give the coefficient the carriers' own sign, and leave the Fermi level within 0.5 eV of the gap. At 900 K it is still rising at one of those limits. At 300 K its coefficient is under 100 μV/K in size, so the carriers' own conduction of heat would leave a poor thermoelectric.", "The remaining notes are on the crystal's structure and ground state.", "Without spin–orbit coupling, a narrow gap in r²SCAN of a compound of Sb, Te, Hg or Tl can be too wide as well as too narrow."]}, "run_times": {"this_property": ["r²SCAN+SOC single point with band energies, 4 runs (8 atoms, 5×5×5 k-mesh): from 10 s (bands at 20 k-points) to 26 s (bands at 80 k-points) on 16 vCPUs (AMD EPYC), summing to 81 s.", "BoltzTraP2, band interpolation and Boltzmann transport (8 atoms, 12 bands, 169 irreducible k-points): 8 s on 4 vCPUs (AMD EPYC).", "BoltzTraP2, band interpolation and search for valleys (8 atoms, 12 bands, 169 irreducible k-points): 8 s on 4 vCPUs (AMD EPYC).", "Together these used 23 vCPU-minutes."]}}